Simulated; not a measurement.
{"formula": "CaCu2In", "space_group": "Pmma", "property": "electric field gradients and quadrupole couplings", "method": {"name": "r²SCAN", "program": "dft", "known_error": "In our tests on 74 crystals, 83 quadrupole couplings of various elements lay typically 10% from the measured ones, and within 25% four times in five, though small ones can be far off."}, "notes": ["The gradients are for atoms at rest. Vzz is the tensor's principal value of largest size. A coupling is the size of eQVzz/h, for the isotope's tabulated quadrupole moment Q (Stone, IAEA, INDC(NDS)-0833, 2021). A site's number counts its element's sites in the structure's order.", "Spin–orbit coupling is left out, which can move the gradients at and beside In. In our tests it moved some heavy elements' by next to nothing, and Bi's in Bi₂Se₃ by over half."], "caution": "Some of these results are doubtful; see the notes after them.", "values": {"sites": {"Ca": {"Vzz_1e21_V_per_m2": 1.61, "asymmetry": 0.14, "isotope": "43Ca", "quadrupole_coupling_size_MHz": 1.59, "highest_NQR_line_MHz": 0.339}, "Cu1": {"Vzz_1e21_V_per_m2": 4.18, "asymmetry": 0.3, "Vzz_axis": "at 86° to its shortest bond (to Cu)", "isotope": "63Cu", "quadrupole_coupling_size_MHz": 22.2, "highest_NQR_line_MHz": 11.3}, "Cu2": {"Vzz_1e21_V_per_m2": 1.5, "asymmetry": 0.55, "Vzz_axis": "along c", "isotope": "63Cu", "quadrupole_coupling_size_MHz": 7.96, "highest_NQR_line_MHz": 4.18}, "In": {"Vzz_1e21_V_per_m2": 3.78, "asymmetry": 0.34, "isotope": "115In", "quadrupole_coupling_size_MHz": 70.5, "highest_NQR_line_MHz": 11.6}}}, "structure": {"cell": {"a": 5.183, "b": 4.058, "c": 7.27}, "sites": [["Ca", "2e", 0.25, 0, 0.2975], ["Cu", "2b", 0, 0.5, 0], ["Cu", "2e", 0.25, 0, 0.903], ["In", "2f", 0.25, 0.5, 0.6543]], "relaxed_in": "r²SCAN", "starting_structure": "a calculated one from the Alexandria database"}, "ground_state": {"method": "r²SCAN", "program": "dft", "energy_above_hull_meV_per_atom": 28, "magnetic_order": "none"}, "notes_on_the_results": {"notes": ["By Löwdin's projections, Cu1's d orbitals hold 9.77 electrons, and dxy + dx²−y² − (dxz + dyz)/2 − dz² is −0.02, with z along the axis of Vzz; Cu2's d orbitals hold 9.75 electrons, and dxy + dx²−y² − (dxz + dyz)/2 − dz² is 0.00, with z along the axis of Vzz. These counts move charge from anions to cations, so they compare only between sites with like neighbours, and to about 0.03 electron. A positive imbalance makes Vzz more positive, but uneven p orbitals, which aren't counted, often outweigh it.", "At Ca and In, a coarser mesh of k-points may change the gradient by up to a quarter, or by 0.04 × 10²¹ V/m² where it is small."]}, "run_times": {"this_property": ["r²SCAN single point with electric field gradients, 2 runs (8 atoms): 11 s (1,188 k-points) and 24 s (2,464 k-points) on 16 vCPUs (AMD EPYC).", "r²SCAN single point (8 atoms, 560 k-points): 38 s on 4 vCPUs (AMD EPYC).", "Together these used 12 vCPU-minutes."]}}